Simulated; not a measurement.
{"formula": "CaZrTaIr2", "space_group": "I-4m2", "property": "electric field gradients and quadrupole couplings", "method": {"name": "r²SCAN", "program": "dft", "known_error": "These runs use's own PAW data, which differ from the ground state's."}, "notes": ["The gradients are for atoms at rest. Vzz is the tensor's principal value of largest size. A coupling is the size of eQVzz/h, for the isotope's tabulated quadrupole moment Q (Stone, IAEA, INDC(NDS)-0833, 2021).", "Spin–orbit coupling is left out, which can move the gradients at and beside Ta and Ir. In our tests it moved some heavy elements' by next to nothing, and Bi's in Bi₂Se₃ by over half."], "caution": "Some of these results are doubtful; see the notes after them.", "values": {"sites": {"Ca": {"Vzz_1e21_V_per_m2": 1.73, "asymmetry": 0.0, "isotope": "43Ca", "quadrupole_coupling_size_MHz": 1.71, "highest_NQR_line_MHz": 0.365}, "Zr": {"Vzz_1e21_V_per_m2": 11.8, "asymmetry": 0.0, "isotope": "91Zr", "quadrupole_coupling_size_MHz": 50.2, "highest_NQR_line_MHz": 15.1}, "Ta": {"Vzz_1e21_V_per_m2": 21.4, "asymmetry": 0.0, "isotope": "181Ta", "quadrupole_coupling_size_MHz": 1639, "highest_NQR_line_MHz": 351}, "Ir": {"Vzz_1e21_V_per_m2": -24.4, "asymmetry": 0.42, "Vzz_axis": "along c (towards a neighbouring Ir)", "isotope": "191Ir", "quadrupole_coupling_size_MHz": 482, "highest_NQR_line_MHz": 248}}}, "structure": {"cell": {"a": 4.483, "c": 10.641}, "sites": [["Ca", "2a", 0, 0, 0], ["Zr", "2c", 0, 0.5, 0.25], ["Ta", "2d", 0, 0.5, 0.75], ["Ir", "4e", 0, 0, 0.3793]], "relaxed_in": "r²SCAN", "starting_structure": "a calculated one from the Open Quantum Materials Database"}, "ground_state": {"method": "r²SCAN", "program": "dft", "energy_above_hull_meV_per_atom": 10, "magnetic_order": "none"}, "notes_on_the_results": {"notes": ["By Löwdin's projections in the DFT code, Ir's d orbitals hold 7.96 electrons, and dxy + dx²−y² − (dxz + dyz)/2 − dz² is +0.02, with z along the axis of Vzz. These counts move charge from anions to cations, so they compare only between sites with like neighbours, and to about 0.03 electron. A positive imbalance makes Vzz more positive, but uneven p orbitals, which aren't counted, often outweigh it.", "The gradient at Ir is less sure than the known error says.", "At Ca, Zr and Ta, a coarser mesh of k-points may change the gradient by up to a quarter, or by 0.04 × 10²¹ V/m² where it is small."]}, "run_times": {"this_property": ["r²SCAN single point with electric field gradients (5 atoms, 3,888 k-points): 1.9 min on 4 vCPUs (Intel Xeon).", "r²SCAN single point with electric field gradients on a coarser k-mesh as a check (5 atoms, 1,728 k-points): 41 s on 4 vCPUs (Intel Xeon).", "r²SCAN single point (5 atoms, 864 k-points): 16 s on 4 vCPUs (AMD EPYC).", "Together these used 11 vCPU-minutes."]}}